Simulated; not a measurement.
{"material": "amorphous Sc₀.₈Ga₀.₂O₁.₅ on GaN", "family": "amorphous insulators on GaN and silicon carbide", "design": {"channel": "GaN", "host": "Sc", "guest": "Ga", "share": 0.2, "nitrogen": 0}, "what": "band alignment of amorphous Sc₀.₈Ga₀.₂O₁.₅ on GaN(0001)", "method": "The line-up is the mean of 10 stacks in r²SCAN, and the insulator's edges are the median of 6 vibrating cells in dielectric-dependent PBE0. All were quenched with the learned potential PET-MAD. The channel's edges are HSE06's, with spin–orbit coupling. The code is our DFT code, but for the channel's lattice and spin–orbit shift and the permittivity, which are VASP's. The interfaces are abrupt, with no interlayer. A stack has a gap if r²SCAN gives it over 0.3 eV at its one k-point. The others are averaged in, and the barriers are unsound if they are the majority. VASP is version 6.6.1, in our patched build r9 for the channel, and our patched build r10 for the permittivity. Stacks and cells of the glass are tested by their structures, with limits of our own, and those that fail are left out of the means. A stack fails if no chain of bonds leads through its insulator, if it holds a molecule of N₂, or if it partly crystallised. A cell of the glass fails for either of the last two reasons, and also counts as partly crystallised if neighbouring cations' bond-order vectors q₆ overlap by over 0.5 on average. One with a bond between two anions is also run in r²SCAN on 2×2×2 k-points, and fails unless it has a gap of at least 0.5 eV there. Any that fail several tests are counted under only one. The method's own check against measurements was made without these tests. PET-MAD gives forces in two ways, as the gradient of its energy and by a quicker direct prediction, which needn't agree with it. The glass alone was quenched with the gradient. The stacks, and the glasses in the method's own check against measurements, were quenched with the direct forces. On average, the middles of the stacks' films are 83% as dense as the glass. The optical permittivity is from r²SCAN in VASP.", "check_against_measurements": {"summary": "Barriers for holes were compared with 18 photoemission values from three groups, mostly of simple oxides on GaN. A change of insulator within one group's values was 0.63 eV off, against 1.03 eV for predicting no change, but among the metal oxides alone it was hardly better than predicting no change. Barriers for electrons failed the same check (1.6 eV off, no better than no change), and oxynitrides, the interface's own dipole and the other properties are unchecked.", "properties": {"barrier for holes": {"bar": "missed, with an error in a change of 0.63 eV, where 0.5 was allowed and predicting no change gives 1.03", "least_change_taken_as_resolved": "0.65 eV"}}, "failed": {"barrier for electrons": "an error in a change of 1.63 eV, against a bar of 0.50 and 1.60 for predicting no change"}}, "known_limit": "Against 12 measured cases on GaN and SiC, ten of this method's conduction edges were within about 0.8 eV, as often high as low. MgO's was about 3 eV too low, and that of an oxide of Al and Ti 1.5 eV too high. So a change in the barrier for electrons between insulators was no better than predicting none.", "caveats": ["By our own rule, a cell is partly crystallised if its cations' strongest Bragg peak is over half a perfect crystal's. Glassy ones have 0.15 to 0.4 of it, and some lie between.", "The hybrid's gaps of these glasses can miss those of real films by about 2 eV either way. Silica's is 9.9 eV against a measured 8.9 (Afanas'ev and Stesmans, 2000), and MgO's barriers on GaN are 2.3 eV for holes and 0.1 for electrons, against a measured 1.2 and 2.8 (Supardan and colleagues, 2019)."], "percent_of_stacks_with_a_gap": 100.0, "channel_gap_ev": 3.154, "values": {"electron_barrier_ev": 1.449, "hole_barrier_ev": 1.049, "insulator_gap_ev": 5.652, "density_g_cm3": 3.927, "optical_permittivity": 4.002}, "standard_errors_of_sampling": {"electron_barrier_ev": 0.118, "hole_barrier_ev": 0.081, "insulator_gap_ev": 0.098, "density_g_cm3": 0.046, "optical_permittivity": 0.04}, "tests_of_the_structures": {"stacks": {"calculated": 10, "passed": 10}, "cells_of_the_glass": {"calculated": 6, "passed": 6}}, "definitions": "The barrier for holes is the channel's valence edge less the insulator's, and that for electrons is the insulator's conduction edge less the channel's. By our own rule, the glass's valence edge passes over one filled level for every 20 anions, which in oxides usually puts it 0.2 to 0.7 eV under the highest, and with nitrogen can put it further. Its conduction edge passes over up to as many empty levels that are spread over fewer than ten atoms.", "run_times": ["r²SCAN and HSE06 on the channel's crystal in our DFT code (4 atoms): 11 s on 16 vCPUs (Intel Xeon).", "melt and quench of the insulator on the channel with PET-MAD, 10 runs (292 atoms): 1,107 to 1,439 s each on 16 vCPUs (AMD EPYC).", "r²SCAN relaxation of the stack in our DFT code, 10 runs (382 atoms): 378 to 1,199 s each on 16 vCPUs (Intel Xeon).", "melt, quench and vibrations of the glass with PET-MAD, on its energy's gradient, 6 runs (110 atoms): 4,109 to 4,244 s each on 4 vCPUs (AMD EPYC).", "r²SCAN relaxation of the glass in our DFT code, 6 runs (110 atoms): 87 to 909 s each on 16 vCPUs (AMD EPYC, Intel Xeon).", "levels of the glass in our DFT code, once with HSE06 and twice with dielectric-dependent PBE0, 6 runs (110 atoms): 271 to 632 s each on 16 vCPUs (AMD EPYC)."]}